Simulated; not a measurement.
{"formula": "CaP4", "space_group": "P2_1/c", "property": "surface energy and band edges", "of": {"face": "(0 0 1)", "termination": "half a plane of Ca, with P at 0.79 Å beneath it as cut"}, "method": {"name": "r²SCAN on a slab, with HSE06 for the band edges that are marked so", "program": "dft", "known_error": "In our tests on ten faces, ionisation energies were on average 0.4 eV off in HSE06 and 0.8 in r²SCAN, and up to 1.1 and 1.7 too low (MgO), and seven faces' affinities 0.3 and 0.4 eV off on average, and up to 0.9 and 1.2; the surface energy is untested."}, "notes": ["The band edges given are the crystal's own.", "Broken P–P bonds may be left dangling, and a face that rebonds can have a far lower energy and other band edges.", "The surface stress is rough: in our test on one face of a metal, it went from 0.8 to 1.9 N/m with the mesh and the thickness.", "The cut leaves half of one plane on each side, and a face that ends in a whole plane can have very different values.", "The cut breaks 10.0 Ca–P (2.87 to 3.15 Å) and 3.3 P–P (2.29 Å) bonds per nm², for the two new faces together.", "The slab is bare and stoichiometric. A learned potential (PET-OMat) chose its cut and starting positions, from which r²SCAN relaxed it, with its middle held. A reconstruction may have been missed."], "caution": "Some of these results are doubtful; see the notes after them.", "values": {"surface_energy_J_per_m2": 0.88, "ionisation_energy_eV": 3.56, "electron_affinity_eV": 2.97, "ionisation_energy_hse06_eV": 3.83, "electron_affinity_hse06_eV": 2.74, "work_function_eV": 3.57, "gap_at_face_eV": 0.0, "tensile_surface_stress_averaged_over_directions_N_per_m": 0.8, "outer_atoms_move_out_from_slab_middle_A": {"Ca": -0.79}}, "structure": {"cell": {"a": 5.722, "b": 5.239, "c": 7.814, "beta": 98.23}, "sites": [["Ca", "2a", 0, 0, 0], ["P", "4e", 0.2876, 0.2052, 0.7595], ["P", "4e", 0.4043, 0.5961, 0.1016]], "relaxed_in": "r²SCAN", "starting_structure": "a calculated one from the Alexandria database", "slab": {"atoms": 60, "thickness_A": 23.2, "surface_cell": {"a": 7.76, "b": 7.76, "gamma": 84.9}}}, "ground_state": {"method": "r²SCAN", "program": "dft", "energy_above_hull_meV_per_atom": 12, "magnetic_order": "none"}, "notes_on_the_results": {"notes": ["Relaxing moves Ca atoms by up to 1.4 Å, so the values are of a face that has rearranged, and may no longer end as it was cut.", "The face has states of its own at the Fermi level. Moments or a larger reconstruction could open a gap and lower the energy.", "HSE06 was run on a mesh that is coarse for a slab with no gap, so its band edges are less sure.", "Another cut of this face gives 0.78 J/m², as the mean of its two sides.", "Another cut of this face gives 0.84 J/m², as the mean of its two sides.", "The remaining notes are on the crystal's structure and ground state.", "At its size, the gap in r²SCAN is typically 20 to 40% too narrow, by our tests, and can be under half the real one."]}, "run_times": {"this_property": ["The learned potential PET-OMat, first guess at the structure, which DFT may not use (10 atoms): 13 s on 4 vCPUs (AMD EPYC).", "The learned potential PET-OMat, screening and relaxations of candidate slabs, 3 runs (at most 128 atoms): from 55 s (1 face) to 5.1 min (12 faces) on 16 vCPUs (AMD EPYC), summing to 7.5 min.", "r²SCAN relaxation in a fixed cell, 12 runs (cell with vacuum): from 20 s (30 atoms, 21 k-points, 5 steps) to 2.5 min (40 atoms, 28 k-points, 5 steps) on 16 vCPUs, summing to 11 min.", "r²SCAN single point, 22 runs: from 6 s (20 atoms, 75 k-points) to 2.5 min (60 atoms, 60 k-points, cell with vacuum) on 16 vCPUs, summing to 14 min.", "r²SCAN single point, 4 runs: from 12 s (10 atoms, 144 k-points) to 33 s (30 atoms, 8 k-points, cell with vacuum) on 4 vCPUs (AMD EPYC), summing to 83 s.", "HSE06 single point with band energies (10 atoms, 75 k-points, bands at 3 k-points): 17 s on 16 vCPUs (AMD EPYC).", "r²SCAN single point with band energies, 2 runs (10 atoms, bands at 1 k-point): 8 s (75 k-points) and 9 s (80 k-points) on 4 vCPUs (AMD EPYC).", "r²SCAN single point with band energies, 3 runs (cell with vacuum): from 52 s (40 atoms, 24 k-points, bands at 22 k-points) to 67 s (30 atoms, 30 k-points, bands at 38 k-points) on 16 vCPUs (AMD EPYC), summing to 2.9 min.", "HSE06 single point, 5 runs (cell with vacuum): from 31 s (20 atoms, 12 k-points) to 1.9 min (40 atoms, 8 k-points) on 16 vCPUs (AMD EPYC), summing to 5.4 min.", "Together these used 11 vCPU-hours.", "These runs were for 5 cuts of its faces together."]}}